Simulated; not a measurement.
{"conductor": "ScAl (CsCl type)", "space_group": "Pm-3m (221)", "shape": "a free-standing (110) film", "atoms_in_the_bare_cut's_repeat": "Al13Sc13", "nominal_thickness_nm_at_r²SCAN's_lattice": 3.1, "series": ["The (110) films of ScAl (CsCl type)", "Conductors' bare films of about 3 nm in thickness"], "about": "The ballistic conductance counts the channels that are open along the current, with the atoms at rest. It's the most that this perfect periodic structure could pass, with ideal contacts, and isn't a resistivity: a real line conducts far less once it's longer than a mean free path, and roughness can scatter its surface's states most.", "method": "Plane-wave PAW DFT in VASP, in r²SCAN, PBEsol and RPBE, at 450 eV, with the datasets Al and Sc_sv, about 15 Å of vacuum and no dipole correction. The structure is r²SCAN's, and in PBEsol and RPBE it's scaled evenly to that method's own bulk volume, without being relaxed again. The self-consistent run, which gives the work function, has a Gaussian smearing of 0.06 eV, and k-points that span 60 Å or more. In its fixed potential we took the bands and their slopes at 140 k-points in r²SCAN. Our own script then continued each level linearly across its cell of that mesh, found the chemical potential at 300 K, and averaged the number of open channels over the electrons' energies. The bulk's values are calculated likewise, along the same direction. The nominal thickness is that of a layer that holds the conductor's atoms at the bulk's mean volume for an atom. The excess energy is at 0 K, over as much of the bulk crystal as its atoms make. 1 fΩ m² is 10⁻¹⁵ Ω m², and one quantum is 77.5 µS.", "structure_found_by": "It's a flat cut through the crystal. It keeps r²SCAN's bulk lattice along its plane, in the shortest repeat. PBEsol relaxed all its atoms, both as cut and from a shaken start with no symmetry. The shaken one ended no lower, to within 8 meV, so r²SCAN then relaxed the other. Longer repeats and other packings weren't searched, so it needn't be the lowest form, and a real film might reconstruct or break up. r²SCAN's relaxation has 0.1 eV of smearing, and k-points that span 40 Å or more. With those it also tried a start with parallel moments and one with mixed signs. No moment of 0.1 μB stayed that lowers the cell by 3 meV, so the final runs start with no spin.", "tests": "Our sums gave free electrons' exact conductance within 1% in one, two and three dimensions, but they can miscount at a node or a small gap, usually upwards, unless the mesh there is very fine. Several metals' bulk conductances are within about 1% of those that a second code, our DFT code, gave by another method, and CoSi's and CuAl2's within 3%. A finer mesh moved most tested bulks' by at most about 1%. In seven films, of Cu, Ru, Mo, NiAl, MoP, CoSi and NbAs, a cutoff of 600 eV, 5 Å more vacuum, denser k-points or a finer mesh for the bands moved r²SCAN's conductance by at most 1.1%, its excess energy by 0.4% and its work function by 0.03 eV (0.7%). ", "lab_check": "The conductance hasn't been checked against measurements. The work functions missed our check, on 24 clean faces of ten elements, in films of 1.5 nm or more, against Derry, Kern and Worth's recommended values (as arXiv:1902.07811 quotes them). On average r²SCAN's were 0.28 eV (5.9%) off, PBEsol's 0.20 eV (4.2%) and RPBE's 0.41 eV (8.7%), mostly too low, where our mark was 5%. Their changes between faces were 38 to 43% off, against a mark of 35%, though about 89% had the right sign.", "results": {"r²SCAN": {"ballistic_conductance_along": {"[001]": {"in_quanta_of_2e2_over_h_per_nm_of_width": 15.6, "per_area_of_the_cross_section_per_fOhm_m2": 0.391, "the_bulk's_per_fOhm_m2": 0.379, "over_the_bulk's": 1.03, "quanta_with_the_chemical_potential_shifted_by_eV": {"-0.2": 15.0, "-0.1": 14.8, "+0.1": 15.6, "+0.2": 15.9}, "conductivity_over_the_bulk's_if_all_states_had_one_lifetime": 0.931}, "[1-10]": {"in_quanta_of_2e2_over_h_per_nm_of_width": 15.3, "per_area_of_the_cross_section_per_fOhm_m2": 0.382, "the_bulk's_per_fOhm_m2": 0.387, "over_the_bulk's": 0.987, "quanta_with_the_chemical_potential_shifted_by_eV": {"-0.2": 15.0, "-0.1": 14.9, "+0.1": 14.9, "+0.2": 16.0}, "conductivity_over_the_bulk's_if_all_states_had_one_lifetime": 0.831}}, "density_of_states_at_the_chemical_potential_per_eV_and_atom_of_the_conductor": 0.43, "the_bulk's_density_of_states": 0.358, "work_function_eV": 3.64, "excess_energy_eV_per_atom": 0.106, "excess_energy_per_nominal_surface_J_m2": 1.37}, "PBEsol": {"lengths_scaled_by": 0.992, "ballistic_conductance_along": {"[001]": {"in_quanta_of_2e2_over_h_per_nm_of_width": 15.4, "per_area_of_the_cross_section_per_fOhm_m2": 0.388, "the_bulk's_per_fOhm_m2": 0.372, "over_the_bulk's": 1.04, "quanta_with_the_chemical_potential_shifted_by_eV": {"-0.2": 15.0, "-0.1": 14.7, "+0.1": 15.5, "+0.2": 15.8}, "conductivity_over_the_bulk's_if_all_states_had_one_lifetime": 0.942}, "[1-10]": {"in_quanta_of_2e2_over_h_per_nm_of_width": 15.0, "per_area_of_the_cross_section_per_fOhm_m2": 0.377, "the_bulk's_per_fOhm_m2": 0.381, "over_the_bulk's": 0.99, "quanta_with_the_chemical_potential_shifted_by_eV": {"-0.2": 14.8, "-0.1": 14.7, "+0.1": 14.5, "+0.2": 15.6}, "conductivity_over_the_bulk's_if_all_states_had_one_lifetime": 0.82}}, "density_of_states_at_the_chemical_potential_per_eV_and_atom_of_the_conductor": 0.461, "the_bulk's_density_of_states": 0.38, "work_function_eV": 3.68, "excess_energy_eV_per_atom": 0.11, "excess_energy_per_nominal_surface_J_m2": 1.45}, "RPBE": {"lengths_scaled_by": 1.011, "ballistic_conductance_along": {"[001]": {"in_quanta_of_2e2_over_h_per_nm_of_width": 15.6, "per_area_of_the_cross_section_per_fOhm_m2": 0.387, "the_bulk's_per_fOhm_m2": 0.379, "over_the_bulk's": 1.02, "quanta_with_the_chemical_potential_shifted_by_eV": {"-0.2": 15.6, "-0.1": 15.2, "+0.1": 15.7, "+0.2": 16.3}, "conductivity_over_the_bulk's_if_all_states_had_one_lifetime": 0.925}, "[1-10]": {"in_quanta_of_2e2_over_h_per_nm_of_width": 15.1, "per_area_of_the_cross_section_per_fOhm_m2": 0.373, "the_bulk's_per_fOhm_m2": 0.388, "over_the_bulk's": 0.961, "quanta_with_the_chemical_potential_shifted_by_eV": {"-0.2": 15.6, "-0.1": 15.1, "+0.1": 15.1, "+0.2": 17.0}, "conductivity_over_the_bulk's_if_all_states_had_one_lifetime": 0.792}}, "density_of_states_at_the_chemical_potential_per_eV_and_atom_of_the_conductor": 0.482, "the_bulk's_density_of_states": 0.407, "work_function_eV": 3.49, "excess_energy_eV_per_atom": 0.092, "excess_energy_per_nominal_surface_J_m2": 1.16}}, "agreement_on_the_conductance_per_area": {"[001]": {"range_across_methods_as_percent_of_their_mean": 1, "it_is": "within 3% of the bulk's in at least one method"}, "[1-10]": {"range_across_methods_as_percent_of_their_mean": 2, "it_is": "within 3% of the bulk's in at least one method"}}, "inside_the_film": {"about": "In r²SCAN. The shares of the conductance along [001] weigh each state by its projections on the atoms' spheres, which favour d orbitals.", "layers": 13, "spacings_of_the_top_layers_in_the_bulk_and_here_A": [[2.385, 2.405], [2.385, 2.439], [2.385, 2.367]], "percent_of_the_conductance_by_layer_from_the_top": [["AlSc", 9.6], ["AlSc", 9.5], ["AlSc", 7.3], ["AlSc", 5.9], ["AlSc", 7.0], ["AlSc", 7.1], ["AlSc", 7.3], ["AlSc", 7.1], ["AlSc", 7.0], ["AlSc", 5.9], ["AlSc", 7.3], ["AlSc", 9.5], ["AlSc", 9.6]], "surface_states": {"about": "States with over three quarters of their weight within 5 Å of the outermost atoms. We haven't tested which of them are topological.", "percent_of_the_conductance": 32, "percent_of_the_atoms_that_lie_there": 38}}, "structure_in_r²SCAN": {"repeat_A": [[3.3735, 0.0, 0.0], [0.0, 4.7708, 0.0]], "currents'_directions": {"[001]": [1.0, 0.0, 0.0], "[1-10]": [0.0, 1.0, 0.0]}, "atoms_A": [["Al", 3.373, 2.385, 7.57], ["Sc", 1.687, 0.0, 7.267], ["Al", 3.373, 0.0, 9.674], ["Sc", 1.687, 2.385, 9.972], ["Al", 3.373, 2.385, 12.35], ["Sc", 1.687, 0.0, 12.173], ["Al", 3.373, 0.0, 14.57], ["Sc", 1.687, 2.385, 14.688], ["Al", 3.373, 2.385, 17.066], ["Sc", 1.687, 0.0, 16.994], ["Al", 3.373, 0.0, 19.392], ["Sc", 1.687, 2.385, 19.429], ["Al", 3.373, 2.385, 21.8], ["Sc", 1.687, 0.0, 21.8], ["Al", 3.373, 0.0, 24.208], ["Sc", 1.687, 2.385, 24.171], ["Al", 3.373, 2.385, 26.534], ["Sc", 1.687, 0.0, 26.606], ["Al", 3.373, 0.0, 29.03], ["Sc", 1.687, 2.385, 28.912], ["Al", 3.373, 2.385, 31.25], ["Sc", 1.687, 0.0, 31.427], ["Al", 3.373, 0.0, 33.926], ["Sc", 1.687, 2.385, 33.628], ["Al", 3.373, 2.385, 36.03], ["Sc", 1.687, 0.0, 36.333]]}, "run_times": ["r²SCAN relaxation of a bulk crystal, in VASP, 2 runs (2 atoms): 13 to 19 s each on 16 vCPUs (AMD EPYC, Intel Xeon).", "r²SCAN bands of a bulk crystal, in VASP (2 atoms): 175 s on 16 vCPUs (Intel Xeon).", "PBEsol relaxation of a bulk crystal, in VASP, 2 runs (2 atoms): 6 to 12 s each on 16 vCPUs (AMD EPYC, Intel Xeon).", "PBEsol bands of a bulk crystal, in VASP (2 atoms): 83 s on 16 vCPUs (AMD EPYC).", "RPBE relaxation of a bulk crystal, in VASP, 2 runs (2 atoms): 6 to 14 s each on 16 vCPUs (AMD EPYC, Intel Xeon).", "RPBE bands of a bulk crystal, in VASP (2 atoms): 83 s on 16 vCPUs (Intel Xeon).", "PBEsol relaxation of a film, in VASP, 2 runs (26 atoms): 772 to 1,444 s each on 32 vCPUs (AMD EPYC, Intel Xeon).", "r²SCAN relaxation of a film, in VASP (26 atoms): 2,789 s on 32 vCPUs (Intel Xeon).", "r²SCAN single point of a film, in VASP, 2 runs (26 atoms): 3,263 to 3,672 s each on 32 vCPUs (AMD EPYC).", "r²SCAN bands of a film, in VASP (26 atoms): 7,641 s on 32 vCPUs (AMD EPYC).", "r²SCAN single point of a bulk crystal, in VASP (2 atoms): 79 s on 16 vCPUs (Intel Xeon).", "PBEsol bands of a film, in VASP (26 atoms): 2,490 s on 32 vCPUs (AMD EPYC).", "PBEsol single point of a bulk crystal, in VASP (2 atoms): 34 s on 16 vCPUs (AMD EPYC).", "RPBE bands of a film, in VASP (26 atoms): 1,723 s on 32 vCPUs (AMD EPYC).", "RPBE single point of a bulk crystal, in VASP (2 atoms): 24 s on 16 vCPUs (AMD EPYC)."]}